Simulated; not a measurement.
{"formula": "HgIn2Te4", "space_group": "I-4", "property": "the gap in a hybrid that is tuned to an exact condition in this crystal", "method": {"name": "an optimally tuned hybrid, starting from the crystal as relaxed in r²SCAN+rVV10", "program": "Our DFT code; Quantum ESPRESSO 7.5 and the patched development version 8.0dev_s227 for the tuning; Wannier90 4.0.3", "run_in": "an optimally tuned hybrid with spin–orbit coupling", "in_general": "It is a PBE-based variant of Wing et al.'s hybrid (arXiv:2012.03278). Exact exchange has a share 1/ε∞ at long range. At short range it is tuned until removing an electron from a valence Wannier function costs its level's depth. Elements beyond Ni bring spin–orbit coupling. On 16 simple solids' measured cells, ours missed measured gaps by 0.13 eV on average, 0.4 at worst, allowing for omitted zero-point motion. Quantum ESPRESSO gives the energies, Wannier90 the function, pydefect the images' term and our DFT code the bands. Our own scripts find the share and the function's level and spread, and take spin–orbit coupling and off-mesh edges from a simpler hybrid.", "caveats": ["With r²SCAN's permittivity in place of a hybrid's, this version's gaps lay 0.1 eV under the published method's on average in 16 solids, and 0.3 eV under at most.", "Two orderings of Hg and In have been reported. This is the one in I-4, and the one in I-42m is calculated apart."]}, "notes": ["The crystal as relaxed in r²SCAN+rVV10 was calculated, with no atom moved, in a hybrid based on PBE whose share of exact exchange changes smoothly with the distance between electrons, from one value to another, and is half-way at 1.3 Å. That distance, set by a range parameter of 0.2 per bohr, is held fixed. Quantum ESPRESSO and Wannier90 tuned the share, and our DFT code gave the bands.", "None of the solids behind this hybrid's stated error has an element beyond Ba, so its error here may be larger."], "structure": {"cell": {"a": 6.284, "c": 12.457}, "sites": [["Hg", "2a", 0, 0, 0], ["In", "2b", 0, 0, 0.5], ["In", "2c", 0, 0.5, 0.25], ["Te", "8g", 0.2221, 0.2732, 0.6383]], "relaxed_in": "r²SCAN+rVV10", "starting_structure": "a measured one from the Crystallography Open Database"}, "values": {"band_gap_by_the_optimally_tuned_hybrid_in_eV": 1.12, "excess_of_the_least_direct_gap_over_the_band_gap_by_the_optimally_tuned_hybrid_in_eV": 0, "tuned_share_of_exact_exchange_at_short_range_in_%": 27.4, "spread_of_the_Wannier_function_that_it's_tuned_on_in_Å²": 4.03}, "notes_on_the_results": {"notes": ["At long range the share is 10.3%, the inverse of the electronic permittivity, which by perturbation theory in r²SCAN is 9.71, the mean of the principal values 9.59, 9.78 and 9.78.", "The share at short range was tuned on a Wannier function of the topmost isolated valence bands (12 per formula unit), the one whose mean level was highest in a first trial. Its centre is 0.52 Å from Te, and its spread is 4.03 Å².", "In exact theory, taking an electron out of the highest filled level costs just that level's depth. A solid's bands are too spread out to show whether a hybrid obeys this, so it is asked of the function. In a cell of 35 atoms, with 0.20 eV added for the hole's periodic images, taking the electron out cost 0.05 eV more than the depth at a share of 24%, and 0.01 eV less than the depth at a share of 28%. A straight line through those gives the tuned share, 27.4%. An error of a tenth in the images' term would move that by 1.5 points.", "Band gap in the tuned hybrid, with spin–orbit coupling: 1.12 eV, direct, at Γ. Without the coupling the band gap is 1.44 eV. The change that the coupling makes was found on a coarser k-mesh."]}, "run_times": {"this_calculation": ["Our DFT code, r²SCAN DFPT permittivity and Born charges with their ground state (7 atoms, 5×5×5 k-mesh, 9×9×9 k-mesh for the density and further k-points of its own for the field's response): 79 s on 16 vCPUs (AMD EPYC).", "pydefect, image-charge correction: 2 s on 4 vCPUs (Intel Xeon).", "Our DFT code, PBE-based global hybrid single point, 2 runs (7 atoms): 32 s (32 k-points) and 50 s (75 k-points) on 16 vCPUs (AMD EPYC).", "Our DFT code, PBE-based global hybrid single point with band energies (7 atoms, 75 k-points, bands at 2 k-points): 77 s on 16 vCPUs (AMD EPYC).", "Our DFT code, range-separated hybrid single point, 2 runs (7 atoms): 22 s (32 k-points) and 40 s (75 k-points) on 16 vCPUs (AMD EPYC).", "Our DFT code, r²SCAN+SOC single point with band energies (7 atoms, 4×4×4 k-mesh, with a search for the band edges over many further k-points): 8 s on 16 vCPUs (AMD EPYC).", "Our DFT code, PBE-based global hybrid+SOC single point (7 atoms, 32 k-points): 2.9 min on 16 vCPUs (AMD EPYC)."]}}